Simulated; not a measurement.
{"series": "exchange with a surface group, as the crystal changes (reaction: GaCl₃(g) + NH₂* → NH(GaCl₂)* + HCl(g); face: (10-10); cover of the other sites: none; other atom's group: H)", "what_changes": "the crystal", "about": "These values are gathered from the members' own records, and the series may have further members that aren't given here. A pair of members is compared in the methods that have both. The methods disagree on it if two put it in opposite orders, each by more than any stated margin, and it's otherwise too close to tell if one is within that margin. Signs are counted likewise. A percentage is null where the mean size is within the margin. Agreement between methods doesn't show that they're right.", "quantities": [{"quantity": "the largest rise on the whole way from the reactants to the products, any desorption included, in eV", "methods_and_checks": ["Plane-wave PAW DFT on slabs in the DFT code, with no zero-point terms. A learned potential proposed the structures, r²SCAN+rVV10 converged them, and any other method is a single point on those. This sort of step hasn't been checked against measurements. Where 17 of our saddles' energies from the gas were set against experiments, mostly for small molecules on silicon and metals, r²SCAN+rVV10 was off by 0.38 eV on average (70% of their mean size), and too low in 16. On the same structures the error was 0.30 eV (55%) in rev-vdW-DF2, 0.28 eV (51%) in RPBE. RPBE has no dispersion term, so can put a state that dispersion binds, as it does a large adsorbed molecule, far too high. The methods' agreement is therefore also counted without it."], "members": [{"member": "AlN, at a surface Al atom", "note": "Its own record lists a doubt.", "r²SCAN+rVV10": 3.07, "HSE06-D3(BJ)": 3.18, "rev-vdW-DF2": 2.8, "RPBE": 2.39, "ωB97M-V": 3.07}, {"member": "GaN, at a surface Ga atom", "note": "Its own record lists a doubt. Its barrier is out of a deeper well, in which a ligand has passed to the surface.", "r²SCAN+rVV10": 2.95, "HSE06-D3(BJ)": 3.04, "rev-vdW-DF2": 2.65, "RPBE": 2.34, "ωB97M-V": 3.0}, {"member": "InN, at a surface In atom", "note": "No saddle was found. Its own record lists a doubt. Its largest rise ends at a product far above its lowest. In its lowest product a fragment is also bonded to a further atom of the surface, and other members may have missed such a form.", "r²SCAN+rVV10": 4.31, "HSE06-D3(BJ)": 4.3, "rev-vdW-DF2": 3.92, "RPBE": 3.27}], "agreement": {"margin": 0.03, "all methods but RPBE": {"on_each_member's_sign": {"agree": 3, "disagree": 0}, "on_each_pair's_order": {"agree": 3, "disagree": 0}}, "all methods": {"on_each_member's_sign": {"agree": 3, "disagree": 0}, "on_each_pair's_order": {"agree": 3, "disagree": 0}}, "HSE06-D3(BJ) against r²SCAN+rVV10": {"on_each_member's_sign": {"agree": 3, "disagree": 0}, "on_each_pair's_order": {"agree": 3, "disagree": 0}, "mean_difference": 0.0633, "mean_absolute_difference_as_percent_of_the_mean_size": 2.0, "mean_absolute_difference_in_changes_between_members_as_percent_of_their_mean_size": 8.8}, "rev-vdW-DF2 against r²SCAN+rVV10": {"on_each_member's_sign": {"agree": 3, "disagree": 0}, "on_each_pair's_order": {"agree": 3, "disagree": 0}, "mean_difference": -0.32, "mean_absolute_difference_as_percent_of_the_mean_size": 9.3, "mean_absolute_difference_in_changes_between_members_as_percent_of_their_mean_size": 8.8}, "ωB97M-V against r²SCAN+rVV10": {"on_each_member's_sign": {"agree": 2, "disagree": 0}, "on_each_pair's_order": {"agree": 1, "disagree": 0}, "mean_difference": 0.025, "mean_absolute_difference_as_percent_of_the_mean_size": 0.8, "mean_absolute_difference_in_changes_between_members_as_percent_of_their_mean_size": 41.7}, "RPBE against r²SCAN+rVV10": {"on_each_member's_sign": {"agree": 3, "disagree": 0}, "on_each_pair's_order": {"agree": 3, "disagree": 0}, "mean_difference": -0.777, "mean_absolute_difference_as_percent_of_the_mean_size": 22.6, "mean_absolute_difference_in_changes_between_members_as_percent_of_their_mean_size": 31.6}}}, {"quantity": "the adsorption energy, in eV", "methods_and_checks": ["Plane-wave PAW DFT on slabs in the DFT code, with no zero-point terms. A learned potential proposed the structures, r²SCAN+rVV10 converged them, and any other method is a single point on those. This sort of step hasn't been checked against measurements. Where 17 of our saddles' energies from the gas were set against experiments, mostly for small molecules on silicon and metals, r²SCAN+rVV10 was off by 0.38 eV on average (70% of their mean size), and too low in 16. On the same structures the error was 0.30 eV (55%) in rev-vdW-DF2, 0.28 eV (51%) in RPBE. RPBE has no dispersion term, so can put a state that dispersion binds, as it does a large adsorbed molecule, far too high. The methods' agreement is therefore also counted without it."], "members": [{"member": "AlN, at a surface Al atom", "note": "Its own record lists a doubt.", "r²SCAN+rVV10": -3.83, "HSE06-D3(BJ)": -4.09, "rev-vdW-DF2": -3.46, "RPBE": -2.32, "ωB97M-V": -3.9}, {"member": "GaN, at a surface Ga atom", "note": "Its own record lists a doubt. Its barrier is out of a deeper well, in which a ligand has passed to the surface.", "r²SCAN+rVV10": -3.48, "HSE06-D3(BJ)": -3.71, "rev-vdW-DF2": -3.08, "RPBE": -1.92, "ωB97M-V": -3.58}, {"member": "InN, at a surface In atom", "note": "Its own record lists a doubt. Its largest rise ends at a product far above its lowest. In its lowest product a fragment is also bonded to a further atom of the surface, and other members may have missed such a form.", "r²SCAN+rVV10": -3.9, "HSE06-D3(BJ)": -4.1, "rev-vdW-DF2": -3.41, "RPBE": -2.33}], "agreement": {"margin": 0.03, "all methods but RPBE": {"on_each_member's_sign": {"agree": 3, "disagree": 0}, "on_each_pair's_order": {"agree": 2, "disagree": 1}}, "all methods": {"on_each_member's_sign": {"agree": 3, "disagree": 0}, "on_each_pair's_order": {"agree": 2, "disagree": 1}}, "HSE06-D3(BJ) against r²SCAN+rVV10": {"on_each_member's_sign": {"agree": 3, "disagree": 0}, "on_each_pair's_order": {"agree": 2, "disagree": 0, "too_close_to_tell": 1}, "mean_difference": -0.23, "mean_absolute_difference_as_percent_of_the_mean_size": 6.2, "mean_absolute_difference_in_changes_between_members_as_percent_of_their_mean_size": 14.3}, "rev-vdW-DF2 against r²SCAN+rVV10": {"on_each_member's_sign": {"agree": 3, "disagree": 0}, "on_each_pair's_order": {"agree": 2, "disagree": 1}, "mean_difference": 0.42, "mean_absolute_difference_as_percent_of_the_mean_size": 11.2, "mean_absolute_difference_in_changes_between_members_as_percent_of_their_mean_size": 28.6}, "ωB97M-V against r²SCAN+rVV10": {"on_each_member's_sign": {"agree": 2, "disagree": 0}, "on_each_pair's_order": {"agree": 1, "disagree": 0}, "mean_difference": -0.085, "mean_absolute_difference_as_percent_of_the_mean_size": 2.3, "mean_absolute_difference_in_changes_between_members_as_percent_of_their_mean_size": 8.6}, "RPBE against r²SCAN+rVV10": {"on_each_member's_sign": {"agree": 3, "disagree": 0}, "on_each_pair's_order": {"agree": 2, "disagree": 0, "too_close_to_tell": 1}, "mean_difference": 1.55, "mean_absolute_difference_as_percent_of_the_mean_size": 41.4, "mean_absolute_difference_in_changes_between_members_as_percent_of_their_mean_size": 14.3}}}, {"quantity": "the reaction energy, in eV", "methods_and_checks": ["Plane-wave PAW DFT on slabs in the DFT code, with no zero-point terms. A learned potential proposed the structures, r²SCAN+rVV10 converged them, and any other method is a single point on those. This sort of step hasn't been checked against measurements. Where 17 of our saddles' energies from the gas were set against experiments, mostly for small molecules on silicon and metals, r²SCAN+rVV10 was off by 0.38 eV on average (70% of their mean size), and too low in 16. On the same structures the error was 0.30 eV (55%) in rev-vdW-DF2, 0.28 eV (51%) in RPBE. RPBE has no dispersion term, so can put a state that dispersion binds, as it does a large adsorbed molecule, far too high. The methods' agreement is therefore also counted without it."], "members": [{"member": "AlN, at a surface Al atom", "note": "Its own record lists a doubt.", "r²SCAN+rVV10": -1.22, "HSE06-D3(BJ)": -1.43, "rev-vdW-DF2": -1.06, "RPBE": -0.37, "ωB97M-V": -1.25}, {"member": "GaN, at a surface Ga atom", "note": "Its own record lists a doubt. Its barrier is out of a deeper well, in which a ligand has passed to the surface.", "r²SCAN+rVV10": -0.94, "HSE06-D3(BJ)": -1.15, "rev-vdW-DF2": -0.76, "RPBE": -0.08, "ωB97M-V": -1.03}, {"member": "InN, at a surface In atom", "note": "Its own record lists a doubt. Its largest rise ends at a product far above its lowest. In its lowest product a fragment is also bonded to a further atom of the surface, and other members may have missed such a form.", "r²SCAN+rVV10": -1.25, "HSE06-D3(BJ)": -1.42, "rev-vdW-DF2": -0.99, "RPBE": -0.31}], "agreement": {"margin": 0.03, "all methods but RPBE": {"on_each_member's_sign": {"agree": 3, "disagree": 0}, "on_each_pair's_order": {"agree": 2, "disagree": 0, "too_close_to_tell": 1}}, "all methods": {"on_each_member's_sign": {"agree": 3, "disagree": 0}, "on_each_pair's_order": {"agree": 2, "disagree": 0, "too_close_to_tell": 1}}, "HSE06-D3(BJ) against r²SCAN+rVV10": {"on_each_member's_sign": {"agree": 3, "disagree": 0}, "on_each_pair's_order": {"agree": 2, "disagree": 0, "too_close_to_tell": 1}, "mean_difference": -0.197, "mean_absolute_difference_as_percent_of_the_mean_size": 17.3, "mean_absolute_difference_in_changes_between_members_as_percent_of_their_mean_size": 12.9}, "rev-vdW-DF2 against r²SCAN+rVV10": {"on_each_member's_sign": {"agree": 3, "disagree": 0}, "on_each_pair's_order": {"agree": 2, "disagree": 0, "too_close_to_tell": 1}, "mean_difference": 0.2, "mean_absolute_difference_as_percent_of_the_mean_size": 17.6, "mean_absolute_difference_in_changes_between_members_as_percent_of_their_mean_size": 32.3}, "ωB97M-V against r²SCAN+rVV10": {"on_each_member's_sign": {"agree": 2, "disagree": 0}, "on_each_pair's_order": {"agree": 1, "disagree": 0}, "mean_difference": -0.06, "mean_absolute_difference_as_percent_of_the_mean_size": 5.6, "mean_absolute_difference_in_changes_between_members_as_percent_of_their_mean_size": 21.4}, "RPBE against r²SCAN+rVV10": {"on_each_member's_sign": {"agree": 3, "disagree": 0}, "on_each_pair's_order": {"agree": 2, "disagree": 0, "too_close_to_tell": 1}, "mean_difference": 0.883, "mean_absolute_difference_as_percent_of_the_mean_size": 77.7, "mean_absolute_difference_in_changes_between_members_as_percent_of_their_mean_size": 29.0}}}]}